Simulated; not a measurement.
{"formula": "CsGdS2", "space_group": "R-3m", "property": "magnetic ordering temperature, exchange couplings and magnons", "method": {"name": "r²SCAN+rVV10 fit to collinear orders' energies, with a classical Monte Carlo", "program": "The DFT code and UppASD 6.0.2", "known_error": "Our tests had too few crystals with such spins to give its error."}, "notes": ["These values belong to the calculated collinear order, which may well not be the real one, and another order would have others.", "The couplings are from the energies of collinear orders, with the relaxed crystal held. 14 runs were made, in cells of up to 16 atoms. The k-meshes have 24 to 49 points.", "The model leaves out anisotropy, which can hold a collinear order against a small gain.", "The Curie–Weiss temperature is much rougher than an ordering temperature, and can have the wrong sign where couplings compete.", "A coupling's neighbours are the number of such pairs that an atom of its first site has, on average.", "With the same couplings, quantum spins S would have mean-field and Curie–Weiss temperatures (S + 1)/S times as large as these classical ones.", "The model leaves out the spins' dipolar energy, which matters where they order at a few kelvin.", "The remaining notes are on the crystal's structure and ground state.", "The gap in r²SCAN+rVV10 is typically 20 to 30% too narrow, by our tests.", "r²SCAN+rVV10 can choose the wrong magnetic order, or give one to a crystal that really has none."], "caution": "Some of these results are doubtful; see the notes after them.", "values": {"neel_temperature_K": null, "mean_field_temperature_K": null, "curie_weiss_temperature_K": -12, "model_keeps_the_order": false, "magnon_bandwidth_meV": null, "mean_spins_with_what_they_induce_μB": {"Gd": 7.0}, "chief_couplings": [{"pair": "Gd–Gd", "distance_Å": 4.11, "neighbours": 6, "spins": "67% opposed", "J_meV": -0.49}, {"pair": "Gd–Gd", "distance_Å": 7.11, "neighbours": 6, "spins": "67% opposed", "J_meV": -0.01}, {"pair": "Gd–Gd", "distance_Å": 8.21, "neighbours": 6, "spins": "parallel", "J_meV": -0.01}]}, "structure": {"cell": {"a": 4.106, "c": 24.085}, "sites": [["Cs", "3a", 0, 0, 0], ["Gd", "3b", 0, 0, 0.5], ["S", "6c", 0, 0, 0.2281]], "relaxed_in": "r²SCAN+rVV10", "starting_structure": "a measured one from the Crystallography Open Database"}, "ground_state": {"method": "r²SCAN+rVV10", "program": "dft", "energy_above_hull_meV_per_atom": 0, "magnetic_order": "antiferromagnetic"}, "notes_on_the_results": {"notes": ["They are fitted to E = −Σ J e·e over pairs of unit vectors, so a positive J favours parallel spins. There are 4 couplings, out to 8.4 Å, which take in those of longer bonds. Of the couplings, 1 is too small to tell from none, and taken as none. The fit misses the energies by 0.01 meV per spin, where those energies span 2.0 meV per spin.", "All of one atom's couplings add up to: Gd +0.95 meV. In such a sum each counts as positive where it favours this order. In the model, parallel spins lie 2.0 meV per spin above this order, with the structure held.", "Cooled in UppASD, the model ends in a spiral or canted state, 0.24 meV per spin below this order. That gain is 33.6% of the cooled state's energy. In that state the Gd–Gd pairs at 4.11 Å that are parallel in this order have a mean cosine of −0.50, and the Gd–Gd pairs at 4.11 Å that are opposed in this order have a mean cosine of −0.50.", "In a classical Monte Carlo (UppASD) the cooled state orders at 1.7 K, against 5.5 K in mean field. Since that state isn't the collinear order that was calculated, neither of its temperatures is given as a value. In one direction its order has next to no stiffness, since its layers or chains are hardly coupled or since couplings cancel, and a lone layer or chain of such spins never quite orders. So the Monte Carlo's figure is only an estimate: the temperature at which the order spreads across the finite sample that was simulated, or across one of its layers. Whether and where the real crystal orders would depend on its anisotropy and on quantum fluctuations, which are left out."]}, "run_times": {"this_property": ["r²SCAN+rVV10 single point, 6 runs (8 atoms, spin-polarised): from 10 s (49 k-points) to 14 s (36 k-points) on 4 vCPUs (AMD EPYC), summing to 74 s.", "r²SCAN+rVV10 single point, 8 runs (16 atoms, 24 k-points, spin-polarised): 7 to 11 s each on 16 vCPUs (AMD EPYC), summing to 75 s.", "UppASD, classical Heisenberg Monte Carlo temperature scan with the model's ground state (2 spins and 18 couplings per cell, supercells of some thousands of spins): 68 s on 16 vCPUs (AMD EPYC).", "Together these used 43 vCPU-minutes."]}}